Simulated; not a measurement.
{"material": "amorphous SiO₂/largely crystalline HfO₂ with an oxide layer of 50% V and 50% W", "family": "dipole layers between amorphous silica and largely crystalline hafnia", "design": {"dopant": "V", "codopant": "W", "share": 50}, "added_cations_1e14_per_cm2": {"V": 3.63, "W": 3.63}, "method": "Learned potentials made this structure. NEP89 quenched the two films, and PET-MAD relaxed them, and then, with every mass set to 25 u, melted the middle of the stack at 5000 K, held it at 3200 K for 4.5 ps, cooled it to 1400 K in 9 ps and then to 100 K, and relaxed it. r²SCAN at 500 eV (PAW, Γ point, dipole correction) then relaxed it for up to 12 steps, towards 0.12 eV/Å. Atoms tagged 0 stayed where the potentials put them, and those tagged 2 moved as one body. The undoped stacks' and crystalline oxides' values were calculated beforehand in the DFT code, with the same PAW files. A threshold shift is the vacuum step of a blank, which is the same stack with a layer of HfO₂, less this stack's. Each film's order is measured by the strongest Bragg peak of its outermost 12 cations, which is 1 in a perfect crystal. With only that many atoms, even a glass has a sizeable peak by chance. They are mostly atoms that are held during the melt, so either film can be less ordered nearer the layer. A cell counts only if a chain of bonds to oxygen joins the silica to the hafnia. By our own rule, a bond is within 1.25 times the sum of two covalent radii, or 3.1 Å for Ag, Cd, Hg, Tl, Pb, Bi and Po. This test wasn't applied to the blank's cells, or to those of the check against measurements.", "check_against_measurements": "This method missed its check: for six elements, differences between mean shifts were 0.32 V off, where 0.25 was allowed and predicting no change gives 0.44. That supports a large change's direction, and not its size. The other quantities are unchecked. No measured shift was compared for V. No measured shift was compared for W.", "limits": "There is no silicon channel, gate metal or fixed charge, and the layer was put at the interface by hand. The potentials have no explicit long-range electrostatics. PET-MAD's energies favour large dipoles more than r²SCAN's do, so it probably exaggerates differences between layers. The slab's free faces can set its gap. The melt's height is fixed by an assumed volume for each oxide, which the added thickness mostly repeats.", "zero_of_the_shifts": "The blank only adds HfO₂ to HfO₂, which should shift nothing, yet its vacuum step lies 0.26 ± 0.05 V from that of the stack with no layer, for an unknown cause. So the zero of these shifts is unsure by about that much, and those from the blank were mostly more negative than the measured ones. This layer's mean shift is negative from the blank and positive from the stack with no layer, so the calculation doesn't show which way it moves a threshold.", "threshold_shift_of_all_cells_V": {"mean": -0.227, "standard_error": 0.069, "cells": 107, "mean_from_the_stack_with_no_layer": 0.031}, "r2SCAN": {"vacuum_step_hafnia_less_silica_eV": -1.72, "slab_gap_eV": 2.282, "highest_filled_state_shares": {"O": 0.95, "Si": 0.0, "Hf": 0.04, "V": 0.0, "W": 0.0}, "lowest_empty_state_shares": {"O": 0.25, "Si": 0.0, "Hf": 0.02, "V": 0.7, "W": 0.02}, "threshold_shift_V": -0.185, "largest_force_left_eV_per_angstrom": 0.064, "dopants": {"V": {"effective_coordination_number": 3.7, "oxygen_bond_angstrom": 1.707, "share_of_its_oxygens_on_Si": 0.31, "share_of_its_oxygens_on_Hf": 0.31}, "W": {"effective_coordination_number": 4.56, "oxygen_bond_angstrom": 1.834, "share_of_its_oxygens_on_Si": 0.06, "share_of_its_oxygens_on_Hf": 0.44}}, "strongest_Bragg_peak_of_the_outermost": {"Hf": 1.0, "Si": 0.51}, "fewest_bonds_to_cut_to_part_the_films": 5, "Si_O_Si_bridges": 44, "oxygens_on_one_Si": 8, "O_O_bonds": 0}, "structure_from_the_learned_potentials": {"cell_angstrom": [10.5, 10.5, 31.0], "elements": "O O O O O Si O Si O O O O Si O Si O Si O Si O O O O Si O Si Si Si O Si O O O Si O Si Si O Si Si O O Si O O Si O Si O O O O O O O Si Si O O O O Si O O O O O O Si O O Si O Hf O O O O Hf Hf O O Hf O O Hf O O Hf O Hf O O O O O Hf O Hf O O O O O O O Hf O O O Hf Hf Hf O O Hf O Hf Hf O O O Hf Hf Hf O O O O O O Hf Hf Hf O O Hf O O O O O O Hf O O O O O V O O O O V O O O O W O O O O O W O V W O O V O W", "tags": "000101110101011001100000000101101110000000101101110011000101111110111101122221211211221121212222121122221221211221121212221111222112111211111212111111111111111111111111111111", "positions_angstrom": [[1.98, 3.914, 8.233], [7.871, 2.614, 8.351], [5.545, 5.747, 6.855], [4.455, 7.673, 10.146], [4.013, 0.08, 6.275], [0.85, 1.658, 12.083], [3.768, 5.284, 10.739], [0.751, 4.672, 11.951], [9.98, 6.447, 5.474], [7.858, 2.742, 12.701], [4.756, 4.007, 8.623], [5.108, 0.929, 12.125], [0.583, 4.335, 8.963], [6.338, 9.388, 10.708], [1.643, 7.963, 13.219], [0.914, 9.46, 9.213], [7.845, 2.907, 6.736], [0.248, 3.142, 12.043], [1.943, 0.095, 9.778], [8.814, 4.104, 6.215], [8.344, 1.584, 5.901], [6.611, 7.559, 8.532], [1.002, 4.284, 5.82], [5.262, 9.753, 6.891], [1.362, 9.98, 6.699], [8.335, 0.04, 6.423], [10.143, 5.045, 6.314], [8.526, 1.331, 12.25], [5.351, 8.254, 6.268], [5.945, 7.619, 13.586], [10.064, 0.911, 12.879], [2.798, 0.661, 8.527], [10.28, 5.651, 12.746], [6.101, 10.134, 12.151], [2.371, 1.588, 12.674], [9.176, 7.733, 6.112], [5.084, 4.227, 7.053], [10.095, 8.07, 7.409], [2.203, 3.553, 6.645], [0.196, 9.522, 7.764], [6.27, 3.27, 6.485], [4.989, 9.603, 8.478], [3.621, 1.271, 11.616], [9.394, 0.018, 7.678], [8.658, 1.411, 10.624], [4.554, 3.943, 10.254], [2.123, 1.965, 6.34], [3.932, 6.77, 11.375], [7.564, 0.12, 12.659], [5.915, 3.862, 11.146], [6.756, 10.362, 6.762], [8.835, 9.25, 5.494], [2.502, 7.428, 11.918], [5.453, 9.113, 13.208], [10.26, 2.956, 9.136], [2.582, 0.539, 6.928], [6.294, 7.138, 6.985], [3.136, 10.386, 10.863], [7.734, 7.048, 6.304], [5.074, 6.705, 12.538], [8.38, 4.036, 10.478], [7.403, 4.033, 11.777], [7.66, 5.388, 12.571], [2.152, 4.631, 12.81], [0.94, 1.086, 10.579], [10.331, 5.324, 7.916], [3.713, 2.592, 10.657], [0.898, 5.037, 10.382], [8.778, 2.707, 9.658], [4.236, 5.092, 14.604], [3.7, 4.014, 6.237], [5.654, 8.536, 9.501], [0.979, 8.548, 19.366], [1.809, 7.321, 23.999], [5.306, 0.638, 25.526], [0.058, 0.952, 23.7], [5.305, 3.445, 25.464], [0.784, 8.757, 16.388], [8.81, 2.071, 23.994], [3.327, 8.71, 21.351], [1.294, 6.063, 18.112], [1.806, 0.638, 25.522], [3.448, 3.854, 21.342], [6.32, 9.462, 17.037], [5.31, 8.698, 25.472], [5.31, 7.322, 24.003], [5.366, 0.466, 15.14], [1.554, 9.958, 21.478], [3.56, 9.987, 25.098], [4.316, 4.275, 16.991], [0.06, 9.989, 25.096], [1.67, 3.263, 17.829], [3.558, 0.953, 23.706], [8.809, 5.886, 25.524], [5.304, 5.885, 25.526], [7.063, 8.73, 23.521], [1.945, 1.02, 20.327], [0.058, 6.205, 23.704], [8.628, 1.098, 20.177], [7.25, 5.241, 19.56], [1.807, 5.885, 25.52], [3.558, 6.205, 23.704], [1.805, 3.446, 25.459], [7.058, 6.206, 23.711], [1.648, 0.599, 18.285], [3.552, 3.475, 23.509], [0.056, 4.734, 25.088], [5.306, 7.82, 21.693], [0.058, 8.726, 23.518], [8.806, 7.571, 21.948], [0.056, 3.586, 21.447], [3.554, 4.735, 25.09], [5.307, 2.071, 23.997], [8.679, 2.174, 21.893], [3.472, 2.434, 19.918], [7.06, 9.988, 25.102], [5.325, 2.428, 21.838], [1.807, 2.07, 23.99], [7.293, 8.815, 21.479], [1.812, 8.696, 25.468], [8.807, 3.447, 25.463], [0.053, 3.476, 23.506], [2.034, 8.035, 17.78], [5.294, 1.377, 20.082], [0.286, 9.774, 14.823], [6.728, 0.051, 20.643], [7.056, 3.479, 23.511], [7.059, 0.956, 23.713], [8.81, 8.698, 25.476], [0.009, 1.987, 20.046], [8.638, 10.486, 18.273], [7.057, 4.736, 25.095], [7.135, 3.853, 21.353], [5.164, 6.468, 19.834], [9.137, 9.851, 21.004], [8.813, 0.639, 25.523], [0.132, 8.388, 21.172], [1.866, 2.27, 21.914], [6.986, 7.801, 19.723], [6.803, 4.858, 15.897], [1.661, 4.69, 21.211], [3.567, 8.729, 23.516], [1.818, 7.448, 21.892], [8.81, 7.324, 24.004], [5.268, 4.982, 21.275], [8.835, 7.324, 11.121], [3.558, 9.301, 16.995], [5.756, 6.456, 17.858], [8.401, 7.565, 17.361], [8.067, 6.63, 18.974], [3.31, 6.514, 16.904], [0.574, 1.131, 15.808], [5.327, 1.168, 18.047], [10.479, 8.141, 13.348], [2.585, 5.243, 14.389], [2.104, 6.908, 14.394], [9.489, 6.796, 19.698], [8.933, 4.667, 21.452], [5.55, 7.229, 15.117], [2.64, 4.916, 17.729], [8.735, 9.785, 15.472], [7.112, 2.499, 19.829], [3.576, 5.061, 19.343], [7.576, 7.672, 13.534], [1.966, 9.459, 13.774], [4.636, 0.218, 16.658], [3.84, 10.475, 20.48], [8.852, 6.789, 12.591], [5.356, 5.684, 16.221], [3.221, 1.466, 16.315], [3.649, 7.748, 19.593], [1.668, 1.675, 17.002], [1.908, 4.517, 15.733], [8.066, 9.323, 17.047]]}, "structure_after_r2SCAN": {"cell_angstrom": [10.5, 10.5, 31.0], "elements": "O O O O O Si O Si O O O O Si O Si O Si O Si O O O O Si O Si Si Si O Si O O O Si O Si Si O Si Si O O Si O O Si O Si O O O O O O O Si Si O O O O Si O O O O O O Si O O Si O Hf O O O O Hf Hf O O Hf O O Hf O O Hf O Hf O O O O O Hf O Hf O O O O O O O Hf O O O Hf Hf Hf O O Hf O Hf Hf O O O Hf Hf Hf O O O O O O Hf Hf Hf O O Hf O O O O O O Hf O O O O O V O O O O V O O O O W O O O O O W O V W O O V O W", "tags": "000101110101011001100000000101101110000000101101110011000101111110111101122221211211221121212222121122221221211221121212221111222112111211111212111111111111111111111111111111", "positions_angstrom": [[1.98, 3.914, 8.233], [7.871, 2.614, 8.351], [5.545, 5.747, 6.855], [4.412, 7.619, 10.066], [4.013, 0.08, 6.275], [0.854, 1.591, 12.075], [3.738, 5.214, 10.702], [0.713, 4.588, 11.946], [9.98, 6.447, 5.474], [7.833, 2.624, 12.687], [4.756, 4.007, 8.623], [5.107, 0.859, 12.116], [0.583, 4.335, 8.963], [6.31, 9.303, 10.713], [1.611, 7.876, 13.119], [0.914, 9.46, 9.213], [7.845, 2.907, 6.736], [0.221, 3.061, 12.05], [1.953, 0.077, 9.768], [8.814, 4.104, 6.215], [8.344, 1.584, 5.901], [6.611, 7.559, 8.532], [1.002, 4.284, 5.82], [5.262, 9.753, 6.891], [1.362, 9.98, 6.699], [8.335, 0.04, 6.423], [10.143, 5.045, 6.314], [8.521, 1.234, 12.205], [5.351, 8.254, 6.268], [5.92, 7.523, 13.514], [10.059, 0.814, 12.832], [2.798, 0.661, 8.527], [10.25, 5.526, 12.795], [6.083, 10.055, 12.148], [2.373, 1.528, 12.672], [9.176, 7.733, 6.112], [5.084, 4.227, 7.053], [10.095, 8.07, 7.409], [2.203, 3.553, 6.645], [0.196, 9.522, 7.764], [6.27, 3.27, 6.485], [4.989, 9.603, 8.478], [3.623, 1.215, 11.61], [9.394, 0.018, 7.678], [8.664, 1.355, 10.586], [4.55, 3.885, 10.242], [2.123, 1.965, 6.34], [3.9, 6.71, 11.292], [7.566, 0.02, 12.613], [5.903, 3.804, 11.146], [6.756, 10.362, 6.762], [8.835, 9.25, 5.494], [2.462, 7.349, 11.82], [5.431, 9.032, 13.203], [10.26, 2.956, 9.136], [2.582, 0.539, 6.928], [6.294, 7.138, 6.985], [3.132, 10.334, 10.855], [7.734, 7.048, 6.304], [5.042, 6.645, 12.454], [8.378, 3.979, 10.516], [7.382, 3.936, 11.794], [7.642, 5.257, 12.65], [2.144, 4.547, 12.753], [0.959, 1.079, 10.558], [10.331, 5.324, 7.916], [3.72, 2.532, 10.648], [0.858, 5.018, 10.398], [8.783, 2.679, 9.652], [4.215, 4.938, 14.504], [3.7, 4.014, 6.237], [5.625, 8.505, 9.48], [0.863, 8.391, 19.214], [1.66, 7.147, 23.835], [5.158, 0.464, 25.363], [-0.09, 0.777, 23.537], [5.157, 3.271, 25.301], [0.722, 8.639, 16.254], [8.661, 1.897, 23.83], [3.174, 8.54, 21.188], [1.214, 5.933, 17.973], [1.658, 0.464, 25.358], [3.305, 3.679, 21.179], [6.232, 9.32, 16.834], [5.161, 8.524, 25.309], [5.161, 7.148, 23.84], [5.309, 0.425, 15.0], [1.411, 9.787, 21.32], [3.411, 9.813, 24.934], [4.225, 4.134, 16.891], [-0.088, 9.815, 24.933], [1.561, 3.112, 17.699], [3.409, 0.778, 23.543], [8.66, 5.712, 25.36], [5.155, 5.71, 25.363], [6.914, 8.556, 23.358], [1.81, 0.847, 20.168], [-0.09, 6.03, 23.541], [8.49, 0.922, 20.017], [7.083, 5.06, 19.424], [1.658, 5.711, 25.356], [3.409, 6.031, 23.54], [1.656, 3.271, 25.296], [6.909, 6.032, 23.548], [1.554, 0.426, 18.123], [3.403, 3.301, 23.346], [-0.093, 4.56, 24.925], [5.16, 7.627, 21.542], [-0.091, 8.551, 23.355], [8.664, 7.39, 21.781], [-0.087, 3.4, 21.277], [3.406, 4.561, 24.927], [5.158, 1.896, 23.834], [8.542, 1.993, 21.732], [3.341, 2.258, 19.755], [6.911, 9.814, 24.939], [5.177, 2.242, 21.683], [1.658, 1.896, 23.827], [7.164, 8.645, 21.32], [1.663, 8.522, 25.304], [8.658, 3.272, 25.299], [-0.095, 3.302, 23.342], [1.965, 7.907, 17.644], [5.156, 1.196, 19.938], [0.228, 9.669, 14.701], [6.59, -0.122, 20.502], [6.908, 3.305, 23.348], [6.91, 0.782, 23.549], [8.661, 8.523, 25.312], [-0.129, 1.796, 19.879], [8.528, 10.286, 18.13], [6.908, 4.562, 24.932], [6.996, 3.671, 21.196], [5.036, 6.295, 19.726], [8.99, 9.678, 20.855], [8.664, 0.465, 25.36], [-0.011, 8.221, 21.007], [1.724, 2.094, 21.75], [6.859, 7.636, 19.57], [6.747, 4.663, 15.845], [1.513, 4.508, 21.049], [3.418, 8.554, 23.353], [1.669, 7.28, 21.727], [8.661, 7.15, 23.84], [5.136, 4.8, 21.157], [8.821, 7.079, 11.06], [3.489, 9.174, 16.832], [5.66, 6.306, 17.752], [8.283, 7.388, 17.19], [7.895, 6.44, 18.796], [3.223, 6.359, 16.756], [0.518, 1.021, 15.66], [5.254, 1.013, 17.904], [10.446, 8.026, 13.234], [2.564, 5.155, 14.322], [2.095, 6.823, 14.293], [9.317, 6.595, 19.517], [8.794, 4.482, 21.277], [5.55, 7.064, 15.031], [2.536, 4.767, 17.587], [8.679, 9.627, 15.319], [6.976, 2.321, 19.674], [3.462, 4.897, 19.224], [7.547, 7.602, 13.428], [1.917, 9.374, 13.668], [4.583, 0.088, 16.503], [3.698, 10.298, 20.325], [8.83, 6.657, 12.565], [5.308, 5.517, 16.119], [3.151, 1.342, 16.201], [3.527, 7.586, 19.433], [1.598, 1.538, 16.87], [1.827, 4.388, 15.618], [7.978, 9.146, 16.873]]}, "notes_on_the_results": {"note": "This is one small cell. Its step scatters from cell to cell by 0.6 to 1.2 V, depending on the layer, so only the mean of many is a prediction. A state's shares are as the DFT code divides it among the atoms, and another division would give other shares. In 26 of the 107 cells in the mean, cutting 3 bonds or fewer would part the two films. The other 81 have a mean shift of −0.27 ± 0.08 V."}, "run_times": ["melt and quench of 2 cells with the learned potential PET-MAD, 64 runs (174 atoms): 2,150 to 5,982 s each on 4 vCPUs (AMD EPYC, Intel Xeon).", "r²SCAN relaxation, 128 runs (174 atoms): 134 to 1,128 s each on 16 vCPUs (AMD EPYC, Intel Xeon).", "HSE06 single point (174 atoms): 727 s on 16 vCPUs (AMD EPYC)."]}